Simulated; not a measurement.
{"formula": "CrW2O6", "space_group": "P3", "property": "refractive index and optical absorption", "method": {"name": "r²SCAN+U by independent particles, moved to HSE06's gap, without excitons, local fields, phonons or spin–orbit coupling", "program": "dft", "known_error": "We have no test on magnets, and in our tests on 54 other crystals with direct gaps over 1.2 eV, it missed the refractive index measured below the gap by 3% on average."}, "notes": ["In a magnet one shift for all transitions is crude, and those within an ion's own shell, which colour many such crystals, are missing. If p, d or f levels of W form a band edge, spin–orbit coupling mixes them, which can brighten a weak or forbidden transition, though not one that parity forbids.", "Spin–orbit coupling, which is left out, may change the gap and this spectrum.", "The onsets share the error of HSE06's gap. In our tests on 44 magnetic insulators of 3d metals, HSE06 missed the measured gap, mostly an edge of absorption, by 0.7 eV on average, and was usually too wide.", "Coordinates of k are in the reciprocal axes of the conventional cell.", "The remaining notes are on the crystal's structure and ground state.", "The gap in r²SCAN+U may be too narrow, but a U on Mo or W can also open a gap in a crystal that is really a metal.", "The magnetic orders were compared without spin–orbit coupling, which is strong on W, and can change which is lowest.", "r²SCAN+U can choose the wrong magnetic order, or give one to a crystal that really has none.", "With a U, an order of the d orbitals can distort a crystal far more than it really does."], "caution": "Some of these results are doubtful; see the notes after them.", "values": {"refractive_index_at_long_wavelengths": 2.92, "electronic_permittivity": 8.52, "refractive_index_at_589_nm": 2.62, "refractive_index_at_589_nm_by_polarisation": {"across c": 2.73, "along c": 2.38}, "birefringence_at_long_wavelengths": 0.059, "birefringence_at_589_nm": 0.357, "abbe_number": null, "onset_of_direct_absorption_at_1_per_μm_eV": 0.64, "onset_above_band_gap_eV": 0.07, "onset_of_direct_absorption_at_10_per_μm_eV": 1.47, "direct_absorption_at_589_nm_per_μm": 17, "efficiency_of_an_ideal_solar_cell_0.5_μm_thick_by_direct_absorption_percent": 16.6}, "structure": {"cell": {"a": 8.665, "c": 4.52}, "sites": [["Cr", "1a", 0, 0, 0], ["Cr", "1b", "1/3", "2/3", 0.0034], ["Cr", "1c", "2/3", "1/3", 0.4957], ["W", "3d", 0.0229, 0.3389, 0.495], ["W", "3d", 0.3546, 0.3304, 0.9927], ["O", "3d", 0.0911, 0.8641, 0.7638], ["O", "3d", 0.11, 0.551, 0.77], ["O", "3d", 0.2061, 0.7621, 0.2341], ["O", "3d", 0.2263, 0.0993, 0.2227], ["O", "3d", 0.4458, 0.2122, 0.7241], ["O", "3d", 0.5499, 0.4415, 0.2587]], "relaxed_in": "r²SCAN+U (U = 1 eV on Cr and 3 eV on W)", "starting_structure": "a calculated one from the Alexandria database"}, "ground_state": {"method": "r²SCAN+U", "program": "dft", "energy_above_hull_meV_per_atom": 40, "magnetic_order": "ferromagnetic", "kind_of_order_is_decided_in_this_method": false}, "notes_on_the_results": {"notes": ["Those differ slightly, which adds to the error of any difference between the runs, and can by itself fail a check.", "Every transition is moved down by 0.14 eV, which makes the least direct gap 0.57 eV, as in HSE06. That is also its band gap.", "The transition across r²SCAN+U's least direct gap, at a point near k = (0.66, −0.33, 0.26), is weak: its Kane energy 2|p|²/m is 0.05 eV, as a mean over polarisations (0.00 across c and 0.16 along c). No transition at that point up to 3.0 eV higher has a mean Kane energy of 1 eV.", "The polarisations' onsets lie close together: their spread, from where one reaches 1 per μm to where all do, is 0.06 eV.", "Up to 8 eV, the mean ε₂, smoothed by 0.1 eV, has peaks of 4.4 at 1.7 eV and 6.1 at 5.7 eV.", "Light of 589 nm lies above the direct gap, so the index there is the real part of a complex one, which we haven't tested and which can change fast with the wavelength. The mean index doesn't rise from 656 nm to 486, where it is 2.63 and 2.44, so it has no Abbe number.", "Sunlight (AM1.5G) offers 64.0 mA/cm² above the band gap of 0.57 eV, of which a film 500 nm thick on a mirror, with no reflection at its front, absorbs 60.4. With only the radiative loss of a perfect absorber with that gap, a film's efficiency would be 16.6%.", "Where absorption is strong near so narrow a direct gap, a small error in that gap changes the index greatly, even at long wavelengths. So the index, the permittivity and any birefringence may be far off.", "HSE06 can hold up moments and open a false gap in a compound of a 4d or 5d metal that is really a metal, as many ruthenates and molybdates are.", "The remaining notes are on the crystal's structure and ground state.", "The crystal's relaxation began in space group P321 with 27 atoms in the primitive cell, and didn't keep that symmetry.", "The magnetic order is undecided, since the lowest states are too close to rank with confidence."]}, "run_times": {"this_property": ["HSE06 single point with band energies (27 atoms, 36 k-points, bands at 5 k-points, spin-polarised): 11 min on 16 vCPUs (AMD EPYC).", "PBEsol+U single point, 2 runs (27 atoms, 16 k-points, spin-polarised): 14 to 17 s each on 4 vCPUs (AMD EPYC).", "PBEsol+U search for the lowest filling of the orbitals (27 atoms, 16 k-points, spin-polarised, light settings): 3.2 min on 4 vCPUs (AMD EPYC).", "HSE06 single point with band energies (27 atoms, 36 k-points, bands at 5 k-points, spin-polarised): 2.9 min on 16 vCPUs (AMD EPYC).", "r²SCAN+U single point with independent-particle optics (27 atoms, 162 k-points, 241 bands, k·p interpolation between the k-points, spin-polarised): 1.9 min on 16 vCPUs (AMD EPYC).", "r²SCAN+U single point with independent-particle optics (27 atoms, 162 k-points, 1 k-point for the optics, 79 empty bands, spin-polarised): 93 s on 16 vCPUs (AMD EPYC).", "Together these used 4.9 vCPU-hours."]}}